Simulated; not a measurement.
{"formula": "Ag5(PO4)Te", "space_group": "P4/nmm", "property": "band gap under pressure", "method": {"name": "r²SCAN, from cells of slightly less and more volume with the shape and atoms relaxed, at 0 K", "program": "dft", "known_error": "In our tests of r²SCAN on nine mostly stiff crystals without moments, the gap's dE/d ln V was on average 1.0 eV from the measured one and its dE/dP 7 meV per GPa, though a soft crystal's error per GPa can be many times that."}, "notes": ["The slopes leave out spin–orbit coupling, which can change them.", "The remaining notes are on the crystal's structure and ground state.", "r²SCAN puts Cu's and Ag's filled d levels too high, so such a compound's gap is typically 0.8 to 1.5 eV too narrow, and can close."], "caution": "Some of these results are doubtful; see the notes after them.", "structure": {"origin_choice": 2, "cell": {"a": 6.986, "c": 7.387}, "sites": [["Ag", "2c", 0.25, 0.25, 0.0347], ["Ag", "8j", 0.0283, 0.0283, 0.2982], ["P", "2a", 0.75, 0.25, 0], ["O", "8i", 0.25, 0.5673, 0.8807], ["Te", "2c", 0.25, 0.25, 0.5112]], "relaxed_in": "r²SCAN", "starting_structure": "a calculated one from the Materials Project"}, "values": {"gap_slope_with_pressure_meV_per_GPa": -13.8, "gap_slope_with_log_volume_eV": 0.92, "least_direct_gap_slope_with_log_volume_eV": -0.39, "hydrostatic_bulk_modulus_GPa": 66.7}, "ground_state": {"method": "r²SCAN", "program": "dft", "energy_above_hull_meV_per_atom": 0, "band_gap_eV": 0.73, "band_gap_with_spin_orbit_eV": 0.72, "magnetic_order": "none"}, "notes_on_the_results": {"notes": ["With 2% less and more volume (steps of 0.02 in ln V), and the shape and atoms relaxed, the pressure changes by +1.43 and −1.24 GPa, which is a bulk modulus of 66.7 GPa. Each 1% of volume changes a by 0.33% and c by 0.33%.", "The r²SCAN gap changes by −19 meV when squeezed and by +18 meV when stretched, so dE/d ln V is 0.92 eV and dE/dP is −13.8 meV per GPa.", "The least direct gap changes by +7 meV when squeezed and by −8 meV when stretched, so its dE/d ln V is −0.39 eV and its dE/dP is 5.8 meV per GPa.", "A slope of under 1 eV in the volume is within the method's error, so even its sign is unsure."]}, "run_times": {"this_property": ["r²SCAN relaxation in a fixed cell, 7 runs (22 atoms, 108 k-points): from 9 s (1 step) to 25 s (5 steps) on 16 vCPUs (AMD EPYC), summing to 2.2 min.", "r²SCAN single point with band energies, 3 runs (22 atoms, 108 k-points): from 10 s (bands at 30 k-points) to 11 s (bands at 21 k-points) on 16 vCPUs (AMD EPYC), summing to 32 s.", "Together these used 44 vCPU-minutes."]}}